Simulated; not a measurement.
{"formula": "Ca5Al6O14", "space_group": "Cmc2_1", "property": "Pockels effect", "method": {"name": "r²SCAN perturbation theory for χ⁽²⁾, the Raman tensors, the Born charges and the vibrations at Γ, in a clamped cell at 0 K and at low optical frequency", "program": "The DFT code, with our own scripts for combining those by Veithen, Gonze and Ghosez's formula", "known_error": "In our tests on ten bulk crystals with gaps over 1.5 eV in r²SCAN, a main entry was typically 16% from the measured one and 0.6 to 1.3 times it, but three or four times off against films of AlN and GaN, and other entries were rougher."}, "notes": ["r is in Voigt's notation, with x, y and z along a, b and c. Symmetry gives the entries that aren't listed, and all change sign in the inverted crystal.", "Each largest value is over all polarisations of the light and directions of the field. The field's sense, which isn't given, is the one that makes r positive, and its parts' signs follow that.", "A field E changes the refractive index n by −n³rE/2.", "A direction in square brackets is a lattice vector's.", "The remaining notes are on the crystal's structure and ground state.", "The gap in r²SCAN is typically 20 to 30% too narrow, by our tests."], "caution": "Some of these results are doubtful; see the notes after them.", "values": {"largest_r_pm_per_V": 0.64, "largest_n3r_pm_per_V": 3.19, "largest_n3r_over_the_permittivity_along_the_field_pm_per_V": 0.31, "of_the_largest_r": {"light_polarised": "at θ = 46° from z and φ = 0° from x", "field": "at θ = 85° from z and φ = 0° from x", "electrons_part_pm_per_V": 0.06, "ions_part_pm_per_V": 0.59, "clamped_permittivity_along_the_field": 10.3, "vibrations_that_give_most": [{"frequency_cm-1": 81, "part_pm_per_V": 0.58, "kinetic_energy": "57% on Ca and 35% on O"}, {"frequency_cm-1": 115, "part_pm_per_V": -0.18, "kinetic_energy": "67% on Ca, 22% on O and 11% on Al"}]}, "of_the_largest_n3r_over_the_permittivity": {"light_polarised": "along [101]", "field": "at θ = 74° from z and φ = 0° from x", "refractive_index": 1.707, "r_pm_per_V": 0.63, "electrons_part_pm_per_V": 0.06, "ions_part_pm_per_V": 0.57, "clamped_permittivity_along_the_field": 10.1, "vibrations_that_give_most": [{"frequency_cm-1": 81, "part_pm_per_V": 0.55, "kinetic_energy": "57% on Ca and 35% on O"}]}, "r_pm_per_V": {"r51": 0.64, "r23": -0.25, "r42": 0.22, "r13": 0.18, "r33": -0.06}, "electrons_parts_pm_per_V": {"r51": 0.05, "r23": -0.04, "r42": -0.04, "r13": 0.05, "r33": 0.02}, "ions_parts_pm_per_V": {"r51": 0.59, "r23": -0.2, "r42": 0.26, "r13": 0.13, "r33": -0.09}, "refractive_indices_for_light_polarised": {"along a": 1.707, "along b": 1.712, "along c": 1.706}}, "structure": {"cell": {"a": 11.264, "b": 10.977, "c": 10.283}, "sites": [["Ca", "4a", 0, 0.0245, 0], ["Ca", "8b", 0.1416, 0.3182, 0.0423], ["Ca", "8b", 0.1586, 0.3936, 0.4917], ["Al", "4a", 0, 0.201, 0.3019], ["Al", "4a", 0, 0.4988, 0.7785], ["Al", "8b", 0.1435, 0.1459, 0.7325], ["Al", "8b", 0.2442, 0.0985, 0.2657], ["O", "4a", 0, 0.1272, 0.6737], ["O", "4a", 0, 0.1987, 0.1329], ["O", "4a", 0, 0.3544, 0.3528], ["O", "4a", 0, 0.4929, 0.1093], ["O", "8b", 0.1271, 0.4358, 0.8562], ["O", "8b", 0.1263, 0.1317, 0.3703], ["O", "8b", 0.1593, 0.1488, 0.9015], ["O", "8b", 0.2152, 0.2767, 0.6656], ["O", "8b", 0.2261, 0.0249, 0.6566]], "relaxed_in": "r²SCAN", "starting_structure": "a measured one from the Crystallography Open Database"}, "ground_state": {"method": "r²SCAN", "program": "dft", "energy_above_hull_meV_per_atom": 0, "magnetic_order": "none"}, "notes_on_the_results": {"notes": ["The electrons' response keeps r²SCAN's own gap, which is about 5.0 eV on its k-mesh, though a mesh can miss the band edges. The cell is clamped, as above its acoustic resonances, so the part that a piezoelectric strain adds is left out.", "An error of 0.06 eV/Å² in the force constants could change the largest r by up to about 0.07 pm/V.", "The product n³r is largest for about the same light and field as r.", "An error of 0.06 eV/Å² in the force constants could change the r in the largest n³r over the permittivity by up to about 0.07 pm/V."]}, "run_times": {"this_property": ["r²SCAN DFPT Raman tensors and χ⁽²⁾ with their ground state (50 atoms, 2×2×2 k-mesh, 4×4×4 k-mesh for the field's response in a reduced basis): 32 min on 32 vCPUs (AMD EPYC).", "r²SCAN DFPT Γ-point phonons, permittivity and Born charges with their ground state (50 atoms, 16 k-points, 64-point k-mesh for the field's response in a reduced basis): 28 min on 16 vCPUs (AMD EPYC).", "Together these used 24 vCPU-hours."]}}